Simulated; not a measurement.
{"material": "amorphous SiO₂/largely crystalline HfO₂ with an oxide layer of 75% Ga and 25% Ba", "family": "dipole layers between amorphous silica and largely crystalline hafnia", "design": {"dopant": "Ga", "codopant": "Ba", "share": 25}, "added_cations_1e14_per_cm2": {"Ba": 1.81, "Ga": 5.44}, "method": "Learned potentials made this structure. NEP89 quenched the two films, and PET-MAD relaxed them, and then, with every mass set to 25 u, melted the middle of the stack at 5000 K, held it at 3200 K for 4.5 ps, cooled it to 1400 K in 9 ps and then to 100 K, and relaxed it. r²SCAN at 500 eV (PAW, Γ point, dipole correction) then relaxed it for up to 12 steps, towards 0.12 eV/Å. Atoms tagged 0 stayed where the potentials put them, and those tagged 2 moved as one body. The undoped stacks' and crystalline oxides' values were calculated beforehand in the DFT code, with the same PAW files. A threshold shift is the vacuum step of a blank, which is the same stack with a layer of HfO₂, less this stack's.", "check_against_measurements": "This method missed its check: for six elements, differences between mean shifts were 0.32 V off, where 0.25 was allowed and predicting no change gives 0.44. That supports a large change's direction, and not its size. The other quantities are unchecked. No measured shift was compared for Ba. No measured shift was compared for Ga.", "limits": "There is no silicon channel, gate metal or fixed charge, and the layer was put at the interface by hand. The potentials have no explicit long-range electrostatics. PET-MAD's energies favour large dipoles more than r²SCAN's do, so it probably exaggerates differences between layers. The slab's free faces can set its gap. The melt's height is fixed by an assumed volume for each oxide, which the added thickness mostly repeats.", "note": "This is one small glass. Its step scatters from glass to glass by 0.6 to 1.2 V, depending on the layer, so only the mean of many is a prediction. A state's shares are as the DFT code divides it among the atoms, and another division would give other shares.", "zero_of_the_shifts": "The blank only adds HfO₂ to HfO₂, which should shift nothing, yet its vacuum step lies 0.26 ± 0.05 V from that of the stack with no layer, for an unknown cause. So the zero of these shifts is unsure by about that much, and those from the blank were mostly more negative than the measured ones.", "threshold_shift_of_all_cells_V": {"mean": -0.39, "standard_error": 0.079, "cells": 128, "mean_from_the_stack_with_no_layer": -0.126}, "r2SCAN": {"vacuum_step_hafnia_less_silica_eV": -0.105, "slab_gap_eV": 3.574, "highest_filled_state_shares": {"O": 0.94, "Si": 0.0, "Hf": 0.0, "Ga": 0.05, "Ba": 0.0}, "lowest_empty_state_shares": {"O": 0.62, "Si": 0.09, "Hf": 0.02, "Ga": 0.19, "Ba": 0.08}, "threshold_shift_V": -0.949, "largest_force_left_eV_per_angstrom": 0.163, "dopants": {"Ba": {"effective_coordination_number": 5.54, "oxygen_bond_angstrom": 2.723, "share_of_its_oxygens_on_Si": 0.0, "share_of_its_oxygens_on_Hf": 0.91}, "Ga": {"effective_coordination_number": 3.78, "oxygen_bond_angstrom": 1.858, "share_of_its_oxygens_on_Si": 0.0, "share_of_its_oxygens_on_Hf": 0.69}}, "Si_O_Si_bridges": 48, "oxygens_on_one_Si": 0, "O_O_bonds": 0}, "structure_from_the_learned_potentials": {"cell_angstrom": [10.5, 10.5, 29.0], "elements": "O Si O O O Si Si Si Si O O Si O O Si O O Si O O O Si O O O O O Si Si Si O O O O O Si O Si O Si O O O Si Si O O O Si Si O O Si O Si O O O O O O Si O O Si O O O O O O Si Hf O O Hf O Hf O Hf O O Hf O Hf O O O O O Hf Hf Hf O O Hf O O O Hf O Hf O Hf O O O O Hf Hf Hf Hf O Hf O O O Hf O O O O O Hf O Hf O O O O Hf O O O O Hf O O O O O Hf O O O Ga O O O O O O Ba O O Ga Ga O O Ga Ga Ga Ba", "tags": "0001011010000111101011011110001101000101110000011001111010000110010101112222112111222211111122212211222211112211122221122121221111122111212222111111111111111111111", "positions_angstrom": [[9.705, 2.914, 5.296], [5.353, 4.503, 6.707], [2.316, 9.972, 5.82], [6.153, 3.714, 10.609], [0.91, 6.389, 7.636], [9.229, 6.301, 11.818], [5.239, 10.462, 11.721], [0.956, 6.766, 6.037], [1.627, 7.085, 11.634], [6.154, 0.969, 7.902], [7.594, 1.298, 5.734], [10.492, 2.656, 8.446], [0.578, 3.699, 7.351], [7.642, 8.651, 10.283], [4.947, 2.677, 10.9], [1.558, 7.276, 10.024], [2.193, 10.118, 10.229], [9.18, 1.547, 6.072], [5.266, 10.098, 10.134], [6.654, 5.392, 6.327], [3.699, 3.492, 11.521], [2.282, 9.928, 11.846], [1.204, 1.643, 8.824], [0.974, 0.181, 12.479], [8.089, 7.314, 12.464], [5.596, 1.559, 11.905], [9.198, 4.673, 12.055], [7.882, 5.614, 7.333], [3.874, 9.891, 6.357], [2.011, 6.292, 8.822], [0.146, 6.925, 12.222], [6.396, 6.294, 9.962], [5.508, 2.968, 6.19], [6.553, 4.56, 16.243], [10.183, 0.298, 5.723], [0.75, 9.684, 6.286], [4.953, 0.424, 5.654], [7.731, 7.189, 9.594], [9.308, 1.839, 7.671], [2.415, 4.404, 11.141], [10.152, 0.083, 10.204], [2.567, 5.802, 11.959], [0.666, 5.363, 5.214], [6.073, 1.426, 6.336], [3.725, 6.947, 6.519], [9.153, 5.271, 6.488], [5.13, 4.514, 8.328], [2.252, 4.833, 9.561], [10.032, 3.42, 11.393], [10.303, 4.247, 6.029], [4.221, 5.457, 6.062], [9.877, 3.334, 9.781], [0.982, 0.089, 9.248], [8.86, 9.928, 12.361], [6.317, 4.762, 9.407], [3.804, 10.355, 7.921], [9.559, 1.987, 12.039], [2.442, 7.147, 5.583], [4.506, 8.368, 6.282], [0.769, 9.697, 7.919], [0.193, 8.203, 5.82], [7.738, 8.83, 11.915], [6.311, 9.462, 12.425], [7.91, 7.113, 7.983], [4.909, 0.551, 8.871], [2.276, 8.385, 12.292], [7.689, 4.542, 8.554], [4.395, 1.931, 9.572], [3.37, 6.848, 8.116], [3.737, 10.435, 12.352], [9.044, 6.463, 10.212], [10.001, 0.43, 11.788], [0.919, 6.516, 23.348], [0.911, 2.514, 21.779], [0.919, 5.039, 21.964], [4.417, 1.262, 23.36], [7.926, 3.512, 18.256], [2.649, 10.173, 18.304], [2.669, 5.366, 23.78], [0.904, 2.242, 19.678], [4.412, 3.537, 18.092], [6.141, 8.89, 20.019], [6.167, 3.925, 22.254], [6.169, 0.114, 23.786], [0.916, 1.259, 23.359], [7.915, 10.293, 21.965], [6.144, 1.102, 19.889], [2.666, 3.642, 20.086], [2.756, 8.903, 20.071], [0.883, 3.564, 18.161], [6.174, 4.785, 18.286], [4.434, 2.226, 19.66], [7.918, 6.515, 23.35], [4.414, 7.763, 21.772], [0.917, 10.294, 21.958], [7.918, 2.194, 19.732], [2.666, 2.556, 23.734], [7.912, 2.516, 21.774], [9.619, 8.868, 20.093], [9.672, 10.135, 18.422], [6.17, 7.805, 23.727], [7.917, 1.264, 23.358], [4.418, 10.29, 21.971], [2.667, 3.924, 22.258], [9.694, 1.092, 19.928], [0.948, 8.896, 18.198], [2.67, 1.108, 19.788], [4.343, 6.096, 17.915], [6.167, 9.177, 22.255], [9.666, 9.18, 22.244], [9.689, 4.866, 18.447], [2.603, 4.864, 18.388], [6.267, 7.336, 16.122], [4.418, 6.51, 23.355], [2.661, 7.808, 23.725], [9.66, 2.56, 23.736], [7.913, 7.765, 21.765], [0.922, 7.488, 19.624], [4.365, 8.748, 17.963], [9.668, 5.37, 23.778], [4.417, 5.039, 21.965], [7.93, 0.835, 18.185], [9.668, 7.811, 23.715], [4.402, 7.486, 19.663], [4.414, 2.512, 21.775], [2.666, 9.176, 22.25], [2.699, 6.358, 19.856], [2.509, 0.195, 16.252], [0.919, 6.066, 18.108], [7.954, 8.79, 18.063], [7.898, 7.461, 19.624], [9.669, 0.116, 23.776], [6.168, 5.364, 23.778], [9.642, 6.374, 19.875], [9.696, 3.635, 20.139], [6.19, 10.2, 18.318], [2.663, 0.114, 23.779], [6.12, 3.639, 20.09], [7.917, 5.043, 21.962], [0.92, 7.765, 21.761], [6.164, 2.556, 23.729], [9.666, 3.927, 22.259], [6.132, 6.344, 19.741], [3.244, 7.445, 15.348], [8.715, 7.414, 15.458], [4.554, 7.438, 16.564], [0.908, 5.295, 14.299], [7.946, 6.047, 18.04], [0.416, 2.299, 15.273], [1.119, 3.598, 11.659], [0.858, 0.906, 18.076], [2.456, 4.514, 16.26], [8.223, 2.118, 15.885], [9.674, 10.375, 16.324], [9.463, 4.611, 16.356], [0.59, 4.072, 15.636], [7.59, 8.694, 16.083], [6.545, 10.209, 16.246], [4.477, 0.837, 18.024], [2.264, 6.035, 15.123], [0.776, 0.72, 16.103], [7.828, 5.933, 16.066], [4.019, 2.198, 15.81]]}, "structure_after_r2SCAN": {"cell_angstrom": [10.5, 10.5, 29.0], "elements": "O Si O O O Si Si Si Si O O Si O O Si O O Si O O O Si O O O O O Si Si Si O O O O O Si O Si O Si O O O Si Si O O O Si Si O O Si O Si O O O O O O Si O O Si O O O O O O Si Hf O O Hf O Hf O Hf O O Hf O Hf O O O O O Hf Hf Hf O O Hf O O O Hf O Hf O Hf O O O O Hf Hf Hf Hf O Hf O O O Hf O O O O O Hf O Hf O O O O Hf O O O O Hf O O O O O Hf O O O Ga O O O O O O Ba O O Ga Ga O O Ga Ga Ga Ba", "tags": "0001011010000111101011011110001101000101110000011001111010000110010101112222112111222211111122212211222211112211122221122121221111122111212222111111111111111111111", "positions_angstrom": [[9.705, 2.914, 5.296], [5.353, 4.503, 6.707], [2.316, 9.972, 5.82], [6.165, 3.686, 10.596], [0.91, 6.389, 7.636], [9.186, 6.254, 11.834], [5.248, 10.441, 11.698], [0.956, 6.766, 6.037], [1.602, 7.009, 11.66], [6.154, 0.969, 7.902], [7.594, 1.298, 5.734], [10.492, 2.656, 8.446], [0.578, 3.699, 7.351], [7.589, 8.656, 10.272], [4.957, 2.664, 10.896], [1.507, 7.222, 10.046], [2.249, 10.092, 10.17], [9.18, 1.547, 6.072], [5.262, 10.073, 10.118], [6.654, 5.392, 6.327], [3.7, 3.47, 11.473], [2.295, 9.865, 11.773], [1.204, 1.643, 8.824], [1.044, 0.18, 12.43], [8.082, 7.318, 12.47], [5.582, 1.527, 11.891], [9.076, 4.635, 11.932], [7.882, 5.614, 7.333], [3.874, 9.891, 6.357], [2.011, 6.292, 8.822], [0.153, 6.746, 12.312], [6.418, 6.275, 9.973], [5.508, 2.968, 6.19], [5.606, 2.86, 15.826], [10.183, 0.298, 5.723], [0.75, 9.684, 6.286], [4.953, 0.424, 5.654], [7.736, 7.192, 9.595], [9.308, 1.839, 7.671], [2.43, 4.382, 11.074], [10.202, 0.003, 10.21], [2.586, 5.758, 11.919], [0.666, 5.363, 5.214], [6.073, 1.426, 6.336], [3.725, 6.947, 6.519], [9.153, 5.271, 6.488], [5.13, 4.514, 8.328], [2.287, 4.819, 9.498], [10.018, 3.392, 11.432], [10.303, 4.247, 6.029], [4.221, 5.457, 6.062], [9.885, 3.317, 9.782], [1.001, 0.085, 9.24], [8.906, 9.857, 12.322], [6.321, 4.749, 9.412], [3.804, 10.355, 7.921], [9.544, 1.916, 11.948], [2.442, 7.147, 5.583], [4.506, 8.368, 6.282], [0.769, 9.697, 7.919], [0.193, 8.203, 5.82], [7.748, 8.812, 11.893], [6.342, 9.492, 12.442], [7.91, 7.113, 7.983], [4.909, 0.551, 8.871], [2.226, 8.348, 12.271], [7.689, 4.542, 8.554], [4.397, 1.918, 9.568], [3.37, 6.848, 8.116], [3.747, 10.345, 12.351], [9.075, 6.543, 10.228], [10.036, 0.391, 11.787], [-0.017, 4.779, 22.916], [-0.025, 0.777, 21.348], [-0.017, 3.302, 21.532], [3.481, -0.475, 22.928], [6.987, 1.809, 17.836], [1.71, 8.463, 17.866], [1.733, 3.628, 23.348], [-0.044, 0.527, 19.246], [3.472, 1.83, 17.675], [5.211, 7.167, 19.578], [5.23, 2.188, 21.822], [5.233, -1.623, 23.354], [-0.021, -0.478, 22.928], [6.979, 8.555, 21.534], [5.204, -0.625, 19.458], [1.724, 1.917, 19.655], [1.822, 7.183, 19.628], [-0.056, 1.855, 17.716], [5.236, 3.074, 17.869], [3.498, 0.501, 19.239], [6.982, 4.778, 22.918], [3.478, 6.026, 21.34], [-0.019, 8.557, 21.526], [6.98, 0.478, 19.308], [1.73, 0.819, 23.302], [6.976, 0.778, 21.342], [8.678, 7.148, 19.653], [8.727, 8.422, 17.997], [5.234, 6.068, 23.296], [6.98, -0.474, 22.926], [3.482, 8.553, 21.539], [1.731, 2.186, 21.826], [8.759, -0.632, 19.505], [0.011, 7.191, 17.772], [1.724, -0.61, 19.343], [3.405, 4.393, 17.478], [5.231, 7.44, 21.824], [8.73, 7.443, 21.812], [8.748, 3.163, 18.02], [1.674, 3.152, 17.986], [5.344, 5.651, 15.677], [3.482, 4.773, 22.923], [1.725, 6.071, 23.293], [8.724, 0.822, 23.304], [6.977, 6.028, 21.333], [-0.012, 5.777, 19.193], [3.433, 7.045, 17.529], [8.732, 3.633, 23.346], [3.48, 3.302, 21.533], [6.995, -0.869, 17.764], [8.732, 6.073, 23.283], [3.467, 5.773, 19.236], [3.478, 0.774, 21.343], [1.73, 7.439, 21.818], [1.768, 4.636, 19.432], [1.551, -1.503, 15.817], [-0.008, 4.366, 17.668], [7.023, 7.076, 17.624], [6.963, 5.749, 19.196], [8.732, -1.622, 23.344], [5.231, 3.626, 23.346], [8.708, 4.658, 19.442], [8.76, 1.914, 19.699], [5.257, 8.486, 17.888], [1.726, -1.624, 23.347], [5.182, 1.908, 19.657], [6.981, 3.305, 21.531], [-0.017, 6.027, 21.329], [5.228, 0.819, 23.297], [8.729, 2.19, 21.827], [5.194, 4.621, 19.309], [2.276, 5.755, 14.965], [7.763, 5.699, 14.949], [3.636, 5.74, 16.141], [-0.038, 3.594, 13.925], [7.008, 4.354, 17.607], [-0.569, 0.59, 14.867], [1.128, 3.597, 11.58], [-0.099, -0.798, 17.638], [1.509, 2.811, 15.849], [7.239, 0.442, 15.482], [8.706, 8.649, 15.885], [8.514, 2.921, 15.933], [-0.355, 2.348, 15.271], [6.689, 7.005, 15.634], [5.621, 8.506, 15.815], [3.543, -0.87, 17.59], [1.28, 4.358, 14.796], [-0.191, -1.004, 15.684], [6.864, 4.253, 15.64], [3.062, 0.512, 15.416]]}, "run_times": ["melt and quench of 2 cells with the learned potential PET-MAD, 64 runs (163 atoms): 2,168 to 7,586 s each on 4 vCPUs (AMD EPYC, Intel Xeon).", "r²SCAN relaxation, 128 runs (163 atoms): 116 to 710 s each on 16 vCPUs (AMD EPYC, Intel Xeon).", "HSE06 single point, 4 runs (163 atoms): 454 to 679 s each on 16 vCPUs (AMD EPYC)."]}